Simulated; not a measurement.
{"formula": "Ta4NiPt", "space_group": "P4/mcc", "property": "Bader charges", "method": {"name": "r²SCAN, with Bader's analysis of the density", "program": "our DFT code", "known_error": "In our tests on over 100 crystals, our DFT code's and VASP's mean charges of an element differed by 0.01 e in the median, and by about 0.3 e at most, in perchlorates, where our DFT code's match a calculation with all the electrons."}, "notes": ["A Bader charge is not an oxidation state: in a salt it's usually smaller, and in an alloy it also counts how the atoms share the space.", "Our own script averages the atoms' charges, and gives any maximum of the density on a bond between two like atoms of a non-metal or metalloid to those atoms.", "Electrons between the atoms, as in an electride, count as an atom's unless the density has a maximum there.", "The values leave out spin–orbit coupling."], "structure": {"cell": {"a": 6.282, "c": 5.028}, "sites": [["Ta", "8m", 0.1485, 0.3346, 0], ["Ni", "2a", 0, 0, 0.25], ["Pt", "2c", 0.5, 0.5, 0.25]], "relaxed_in": "r²SCAN", "starting_structure": "a calculated one from the Alexandria database"}, "values": {"mean_charges_e": {"Ta": 0.78, "Ni": -1.41, "Pt": -1.7}, "mean_basin_volumes_Å3": {"Ta": 16.2, "Ni": 14.8, "Pt": 19.6}}, "ground_state": {"method": "r²SCAN", "program": "our DFT code", "energy_above_hull_meV_per_atom": 58, "magnetic_order": "none"}, "run_times": {"this_property": ["Our DFT code, r²SCAN single point with Bader charges (12 atoms, 432 k-points): 1.8 min on 4 vCPUs (Intel Xeon)."]}}